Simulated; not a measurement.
{"material": "YNi on diamond(001)", "family": "contacts to diamond", "design": {"semiconductor": "diamond", "face": "(001)", "contact": "YNi", "termination": null}, "name": "YNi on diamond(001)", "semiconductor": "diamond", "semiconductor_face": "(001)", "contact": "YNi", "contact_structure": "relaxed from COD 2106095", "contact_space_group": "Pnma", "spin": "none, so any magnetic order is left out", "terminating_element": null, "segregated_element": null, "method": "Periodic cells of alternating semiconductor and contact, each with two interfaces and its own orientation of the contact, which takes the strain. The learned potential PET-MAD chose each cell's endings and arrangement. Our DFT code then relaxed all but the semiconductor's middle in r²SCAN (PAW, 480 eV). A barrier joins r²SCAN's Fermi level to the bulk's HSE06 band edges through the electrostatic potential in that middle, with spin–orbit coupling in the valence edge. It and the interface energy are means of the cell's two interfaces. The interface energy is against the bulk semiconductor and the strained contact, whose strain energy is the learned potential's, at the chemical potentials given, which are in the middle of any range that is left free, and against the pure element for any added atoms. That with no reservoir has each cell at the potentials that favour it least, of those that the two crystals allow. A relaxation has settled once its forces are under 0.12 eV/Å and the next step promises under 0.03 eV, or once they are under 0.35 eV/Å and two steps have gained under 0.03 eV.", "check_against_measurements": {"summary": "This method failed its comparison with measurements on such contacts. Against published hole barriers of 38 contacts on bare or terminated diamond, it was 0.62 eV off (root mean square), and 0.31 eV too high on average. The difference between two contacts or terminations was 0.66 eV off, which ties with the 0.67 eV of predicting none. Compounds and interface energies are unchecked. That comparison came before terminated faces were made to keep their order, and a rerun of most of those cases was no better. The calculated gap is 5.30 eV, against a measured 5.47 (as quoted by Baumann and Nemanich, Journal of Applied Physics 83, 2072, 1998). So these values are this method's, and aren't known to be a real contact's.", "properties": {}}, "notes": ["with one cell, the barrier is that of the arrangement found, and another search could give a different one", "every interface is clean and at 0 K; the search lets the outer 3 to 4 Å of each crystal mix, which for a reactive metal can take up most or all of the contact, as that may be only 11 Å thick", "the search is short and can miss the lowest arrangement, and the barriers have no image lowering or band bending", "the k-mesh is shifted to leave out the zone's centre, so states at a band's very edge aren't sampled; a negative barrier means that the Fermi level lies in the band, and its size is rough", "VASP supplied the band edges' small steps from the k-mesh to the true extrema, and the spin–orbit shift"], "caution": "Some of these results are doubtful; see the notes after them.", "electron_barrier_eV": 4.71, "hole_barrier_eV": 0.58, "hse06_band_gap_eV": 5.3, "interface_energy_J_per_m2": 2.47, "interface_energy_with_no_reservoir_J_per_m2": 2.72, "values_are": "means over the cells", "cells_without_a_result": 0, "barrier_standard_error_eV": 0.14, "barrier_standard_error_is": "from the 0.14 eV by which such a contact's cells usually scatter", "chemical_potentials_against_the_elements_eV": {"C": 0.0, "Y": -0.39, "Ni": -0.39}, "cells": [{"contact_face": "(011)", "contact_strains_percent": [4.2, -1.0], "area_angstrom2": 50.7, "formula": "C176Ni16Y20", "electron_barrier_eV": 4.71, "hole_barrier_eV": 0.58, "interface_energy_J_per_m2": 2.47, "k_mesh": [4, 4, 1], "largest_force_eV_per_angstrom": 0.234, "relaxation_settled": true, "thickest_mixed_layer_angstrom": 0.0, "contact_atoms": 36, "contact_atoms_over_3.6_angstrom_from_the_semiconductors": 28, "structure_from_the_learned_potential": {"lattice_angstrom": [[5.035, 5.035, 0.0], [-5.035, 5.035, 0.0], [1.648, 0.824, 35.502]], "species": ["Y", "Y", "Ni", "Ni", "Ni", "Ni", "Y", "Y", "Y", "Y", "C", "C", "C", "C", "C", "C", "C", "C", "C", "C", "C", "C", "C", "C", "C", "C", "C", "C", "C", "C", "C", "C", "C", "C", "C", "C", "C", "C", "C", "C", "C", "C", "C", "C", "C", "C", "C", "C", "C", "C", "C", "C", "C", "C", "C", "C", "C", "C", "C", "C", "C", "C", "C", "C", "C", "C", "C", "C", "C", "C", "C", "C", "C", "C", "C", "C", "C", "C", "C", "C", "C", "C", "C", "C", "C", "C", "C", "C", "C", "C", "C", "C", "C", "C", "C", "C", "C", "C", "C", "C", "C", "C", "C", "C", "C", "C", "C", "C", "C", "C", "C", "C", "C", "C", "C", "C", "C", "C", "C", "C", "C", "C", "C", "C", "C", "C", "C", "C", "C", "C", "C", "C", "C", "C", "C", "C", "C", "C", "C", "C", "C", "C", "C", "C", "C", "C", "C", "C", "C", "C", "C", "C", "C", "C", "C", "C", "C", "C", "C", "C", "C", "C", "C", "C", "C", "C", "C", "C", "C", "C", "C", "C", "C", "C", "C", "C", "C", "C", "C", "C", "C", "C", "C", "C", "C", "C", "Y", "Y", "Y", "Y", "Ni", "Ni", "Ni", "Ni", "Y", "Y", "Y", "Y", "Ni", "Ni", "Ni", "Ni", "Y", "Y", "Y", "Y", "Ni", "Ni", "Ni", "Ni", "Y", "Y"], "cartesian_positions_angstrom": [[0.132, 0.668, -13.904], [-1.558, 7.48, -13.69], [1.106, 8.294, -12.909], [1.004, 3.235, -12.886], [-2.64, 5.218, -12.27], [2.698, 4.805, -12.272], [-0.015, 5.06, -10.838], [0.006, 10.028, -10.691], [2.518, 7.548, -10.358], [2.474, 2.523, -10.277], [-0.834, 3.776, -8.858], [0.842, 6.302, -8.858], [-0.824, 6.3, -8.85], [0.819, 3.777, -8.857], [-0.843, 1.269, -8.846], [0.831, 1.267, -8.841], [0.851, 8.8, -8.835], [-0.836, 8.798, -8.842], [-1.165, 5.037, -8.035], [1.163, 5.036, -8.037], [-1.165, 2.517, -8.031], [3.874, 5.033, -8.027], [-3.868, 5.036, -8.022], [-1.153, 7.554, -8.025], [1.154, 2.52, -8.026], [1.166, 7.552, -8.022], [-2.512, 5.034, -7.214], [2.517, 5.035, -7.214], [-2.52, 7.554, -7.205], [-2.514, 2.512, -7.197], [5.037, 5.032, -7.022], [0.0, 5.04, -7.03], [-0.001, 2.52, -7.025], [0.002, 7.551, -7.019], [2.519, 6.292, -6.281], [-2.522, 6.294, -6.289], [2.52, 3.775, -6.284], [-2.517, 3.775, -6.285], [0.001, 1.258, -6.176], [-0.0, 3.78, -6.18], [-0.002, 6.293, -6.179], [-0.001, 8.811, -6.174], [1.269, 6.294, -5.339], [-3.762, 6.296, -5.339], [3.762, 3.775, -5.339], [3.764, 6.295, -5.34], [-1.273, 3.774, -5.337], [-1.275, 6.295, -5.341], [-3.762, 3.779, -5.341], [1.275, 3.773, -5.34], [-1.273, 7.555, -4.447], [1.272, 7.554, -4.448], [-1.273, 2.512, -4.446], [1.273, 2.516, -4.446], [-3.761, 5.035, -4.446], [3.765, 5.036, -4.451], [1.272, 5.035, -4.448], [-1.276, 5.035, -4.447], [0.0, 0.0, -3.561], [0.0, 2.518, -3.561], [-2.518, 2.518, -3.561], [-2.518, 5.036, -3.561], [2.518, 2.518, -3.561], [2.518, 5.036, -3.561], [0.0, 5.036, -3.561], [0.0, 7.553, -3.561], [0.0, 1.259, -2.67], [0.0, 3.777, -2.67], [-2.518, 3.777, -2.67], [-2.518, 6.294, -2.67], [2.518, 3.777, -2.67], [2.518, 6.294, -2.67], [0.0, 6.294, -2.67], [0.0, 8.812, -2.67], [-3.777, 3.777, -1.78], [1.259, 1.259, -1.78], [-1.259, 1.259, -1.78], [-1.259, 3.777, -1.78], [-1.259, 6.294, -1.78], [3.777, 3.777, -1.78], [1.259, 3.777, -1.78], [1.259, 6.294, -1.78], [-3.777, 5.036, -0.89], [1.259, 2.518, -0.89], [-1.259, 2.518, -0.89], [-1.259, 5.036, -0.89], [-1.259, 7.553, -0.89], [3.777, 5.036, -0.89], [1.259, 5.036, -0.89], [1.259, 7.553, -0.89], [-2.518, 2.518, 0.0], [-2.518, 5.036, 0.0], [0.0, 0.0, 0.0], [0.0, 2.518, 0.0], [0.0, 5.036, 0.0], [0.0, 7.553, 0.0], [2.518, 2.518, 0.0], [2.518, 5.036, 0.0], [-2.518, 3.777, 0.89], [-2.518, 6.294, 0.89], [0.0, 1.259, 0.89], [0.0, 3.777, 0.89], [0.0, 6.294, 0.89], [0.0, 8.812, 0.89], [2.518, 3.777, 0.89], [2.518, 6.294, 0.89], [-1.259, 1.259, 1.78], [-1.259, 3.777, 1.78], [-3.777, 3.777, 1.78], [1.259, 1.259, 1.78], [1.259, 3.777, 1.78], [1.259, 6.294, 1.78], [-1.259, 6.294, 1.78], [3.777, 3.777, 1.78], [-1.259, 2.518, 2.67], [-1.259, 5.036, 2.67], [-3.777, 5.036, 2.67], [1.259, 2.518, 2.67], [1.259, 5.036, 2.67], [1.259, 7.553, 2.67], [-1.259, 7.553, 2.67], [3.777, 5.036, 2.67], [0.0, 0.0, 3.561], [0.0, 2.518, 3.561], [-2.518, 2.518, 3.561], [-2.518, 5.036, 3.561], [2.518, 2.518, 3.561], [2.518, 5.036, 3.561], [0.0, 5.036, 3.561], [0.0, 7.553, 3.561], [-2.515, 6.295, 4.445], [2.517, 6.295, 4.442], [-2.518, 3.777, 4.444], [2.516, 3.773, 4.445], [0.001, 3.775, 4.455], [-0.002, 6.296, 4.453], [0.003, 1.26, 4.455], [0.001, 8.812, 4.453], [1.274, 6.294, 5.334], [3.763, 6.294, 5.334], [1.274, 3.775, 5.341], [-1.272, 6.293, 5.339], [-1.273, 3.775, 5.337], [3.761, 3.779, 5.34], [-3.761, 6.295, 5.34], [-3.762, 3.778, 5.339], [1.273, 5.037, 6.226], [-1.272, 7.552, 6.226], [-1.271, 5.034, 6.227], [1.275, 7.555, 6.224], [3.757, 5.038, 6.228], [-3.766, 5.034, 6.228], [-1.277, 2.516, 6.228], [1.272, 2.517, 6.228], [0.002, 7.556, 7.068], [0.002, 5.036, 7.064], [-0.002, 10.068, 7.069], [-0.004, 2.518, 7.069], [-2.522, 5.043, 7.169], [-2.523, 2.517, 7.177], [-2.519, 7.552, 7.164], [2.516, 5.029, 7.175], [-0.001, 6.298, 7.908], [0.002, 8.812, 7.914], [0.001, 1.254, 7.912], [-0.004, 3.778, 7.913], [2.519, 6.287, 8.09], [-2.522, 6.299, 8.088], [2.52, 3.772, 8.105], [-2.525, 3.782, 8.103], [1.155, 6.295, 8.915], [-1.168, 6.302, 8.913], [-1.155, 1.256, 8.915], [-1.163, 8.812, 8.92], [1.158, 3.777, 8.917], [-1.17, 3.778, 8.914], [1.166, 8.808, 8.924], [1.16, 1.257, 8.921], [-0.837, 2.509, 9.731], [-0.86, 5.05, 9.728], [0.83, 5.048, 9.732], [0.84, 2.504, 9.737], [-0.838, 7.551, 9.743], [0.834, 7.547, 9.746], [4.212, 5.034, 9.747], [-4.204, 5.031, 9.748], [2.565, 6.279, 11.181], [-2.525, 6.302, 11.266], [-0.011, 3.818, 11.578], [0.019, 8.773, 11.724], [2.332, 3.977, 13.159], [-2.395, 3.571, 13.16], [4.042, 5.526, 13.787], [-1.098, 5.518, 13.805], [1.563, 6.325, 14.587], [-0.125, 3.052, 14.778], [-3.513, 4.942, 15.172], [-1.544, 8.035, 15.275], [-0.746, 5.422, 16.188], [3.953, 5.758, 16.192], [0.998, 2.042, 17.02], [0.612, 7.454, 16.984], [-1.707, 2.992, 17.832], [1.534, 4.817, 17.846], [-1.669, 6.598, 18.552], [0.126, 9.808, 18.548], [1.044, 7.175, 19.409], [0.659, 2.513, 19.366], [2.741, 3.832, 20.205], [-2.629, 4.165, 20.205], [0.131, 4.642, 21.226], [3.196, 6.585, 21.11]]}, "structure_relaxed_in_r2scan": {"lattice_angstrom": [[5.035, 5.035, 0.0], [-5.035, 5.035, 0.0], [1.529, 0.616, 35.523]], "species": ["Y", "Y", "Ni", "Ni", "Ni", "Ni", "Y", "Y", "Y", "Y", "C", "C", "C", "C", "C", "C", "C", "C", "C", "C", "C", "C", "C", "C", "C", "C", "C", "C", "C", "C", "C", "C", "C", "C", "C", "C", "C", "C", "C", "C", "C", "C", "C", "C", "C", "C", "C", "C", "C", "C", "C", "C", "C", "C", "C", "C", "C", "C", "C", "C", "C", "C", "C", "C", "C", "C", "C", "C", "C", "C", "C", "C", "C", "C", "C", "C", "C", "C", "C", "C", "C", "C", "C", "C", "C", "C", "C", "C", "C", "C", "C", "C", "C", "C", "C", "C", "C", "C", "C", "C", "C", "C", "C", "C", "C", "C", "C", "C", "C", "C", "C", "C", "C", "C", "C", "C", "C", "C", "C", "C", "C", "C", "C", "C", "C", "C", "C", "C", "C", "C", "C", "C", "C", "C", "C", "C", "C", "C", "C", "C", "C", "C", "C", "C", "C", "C", "C", "C", "C", "C", "C", "C", "C", "C", "C", "C", "C", "C", "C", "C", "C", "C", "C", "C", "C", "C", "C", "C", "C", "C", "C", "C", "C", "C", "C", "C", "C", "C", "C", "C", "C", "C", "C", "C", "C", "C", "Y", "Y", "Y", "Y", "Ni", "Ni", "Ni", "Ni", "Y", "Y", "Y", "Y", "Ni", "Ni", "Ni", "Ni", "Y", "Y", "Y", "Y", "Ni", "Ni", "Ni", "Ni", "Y", "Y"], "cartesian_positions_angstrom": [[0.189, 0.87, -13.827], [-1.478, 7.624, -13.695], [1.235, 8.491, -12.956], [1.111, 3.464, -12.954], [-2.561, 5.348, -12.296], [2.804, 4.92, -12.286], [-0.013, 5.046, -10.753], [0.028, 10.017, -10.648], [2.528, 7.534, -10.352], [2.469, 2.528, -10.271], [-0.849, 3.772, -8.869], [0.853, 6.3, -8.867], [-0.847, 6.303, -8.866], [0.843, 3.777, -8.863], [-0.851, 1.267, -8.86], [0.849, 1.266, -8.851], [0.871, 8.796, -8.844], [-0.853, 8.799, -8.849], [-1.174, 5.037, -8.038], [1.173, 5.036, -8.037], [-1.167, 2.518, -8.025], [3.866, 5.034, -8.029], [-3.86, 5.033, -8.025], [-1.162, 7.55, -8.019], [1.162, 2.52, -8.018], [1.172, 7.55, -8.019], [-2.517, 5.038, -7.215], [2.516, 5.026, -7.218], [-2.518, 7.552, -7.196], [-2.515, 2.511, -7.194], [5.038, 5.033, -7.034], [0.0, 5.035, -7.043], [-0.003, 2.518, -7.029], [0.004, 7.55, -7.027], [2.517, 6.283, -6.285], [-2.519, 6.292, -6.283], [2.517, 3.774, -6.282], [-2.517, 3.777, -6.286], [-0.002, 1.257, -6.182], [-0.003, 3.777, -6.185], [-0.005, 6.29, -6.186], [-0.001, 8.81, -6.182], [1.267, 6.292, -5.342], [-3.766, 6.291, -5.34], [3.764, 3.776, -5.338], [3.763, 6.292, -5.339], [-1.273, 3.776, -5.34], [-1.274, 6.29, -5.339], [-3.764, 3.776, -5.341], [1.269, 3.779, -5.341], [-1.272, 7.55, -4.453], [1.273, 7.552, -4.452], [-1.273, 2.517, -4.45], [1.273, 2.516, -4.454], [-3.762, 5.033, -4.451], [3.763, 5.034, -4.449], [1.272, 5.036, -4.45], [-1.272, 5.033, -4.45], [0.0, 0.0, -3.561], [0.0, 2.518, -3.561], [-2.518, 2.518, -3.561], [-2.518, 5.036, -3.561], [2.518, 2.518, -3.561], [2.518, 5.036, -3.561], [0.0, 5.036, -3.561], [0.0, 7.553, -3.561], [0.0, 1.259, -2.67], [0.0, 3.777, -2.67], [-2.518, 3.777, -2.67], [-2.518, 6.294, -2.67], [2.518, 3.777, -2.67], [2.518, 6.294, -2.67], [0.0, 6.294, -2.67], [0.0, 8.812, -2.67], [-3.777, 3.777, -1.78], [1.259, 1.259, -1.78], [-1.259, 1.259, -1.78], [-1.259, 3.777, -1.78], [-1.259, 6.294, -1.78], [3.777, 3.777, -1.78], [1.259, 3.777, -1.78], [1.259, 6.294, -1.78], [-3.777, 5.036, -0.89], [1.259, 2.518, -0.89], [-1.259, 2.518, -0.89], [-1.259, 5.036, -0.89], [-1.259, 7.553, -0.89], [3.777, 5.036, -0.89], [1.259, 5.036, -0.89], [1.259, 7.553, -0.89], [-2.518, 2.518, 0.0], [-2.518, 5.036, 0.0], [0.0, 0.0, 0.0], [0.0, 2.518, 0.0], [0.0, 5.036, 0.0], [0.0, 7.553, 0.0], [2.518, 2.518, 0.0], [2.518, 5.036, 0.0], [-2.518, 3.777, 0.89], [-2.518, 6.294, 0.89], [0.0, 1.259, 0.89], [0.0, 3.777, 0.89], [0.0, 6.294, 0.89], [0.0, 8.812, 0.89], [2.518, 3.777, 0.89], [2.518, 6.294, 0.89], [-1.259, 1.259, 1.78], [-1.259, 3.777, 1.78], [-3.777, 3.777, 1.78], [1.259, 1.259, 1.78], [1.259, 3.777, 1.78], [1.259, 6.294, 1.78], [-1.259, 6.294, 1.78], [3.777, 3.777, 1.78], [-1.259, 2.518, 2.67], [-1.259, 5.036, 2.67], [-3.777, 5.036, 2.67], [1.259, 2.518, 2.67], [1.259, 5.036, 2.67], [1.259, 7.553, 2.67], [-1.259, 7.553, 2.67], [3.777, 5.036, 2.67], [0.0, 0.0, 3.561], [0.0, 2.518, 3.561], [-2.518, 2.518, 3.561], [-2.518, 5.036, 3.561], [2.518, 2.518, 3.561], [2.518, 5.036, 3.561], [0.0, 5.036, 3.561], [0.0, 7.553, 3.561], [-2.517, 6.295, 4.447], [2.52, 6.293, 4.446], [-2.518, 3.777, 4.445], [2.519, 3.777, 4.446], [-0.001, 3.776, 4.455], [0.002, 6.294, 4.457], [0.003, 1.259, 4.457], [0.0, 8.812, 4.454], [1.275, 6.295, 5.34], [3.765, 6.294, 5.341], [1.273, 3.777, 5.338], [-1.272, 6.296, 5.341], [-1.274, 3.78, 5.338], [3.765, 3.776, 5.34], [-3.761, 6.294, 5.343], [-3.763, 3.777, 5.339], [1.273, 5.035, 6.228], [-1.274, 7.556, 6.231], [-1.276, 5.036, 6.229], [1.273, 7.555, 6.228], [3.762, 5.033, 6.23], [-3.762, 5.033, 6.231], [-1.272, 2.52, 6.227], [1.276, 2.521, 6.23], [0.001, 7.556, 7.071], [-0.002, 5.037, 7.068], [0.001, 10.071, 7.072], [0.001, 2.519, 7.069], [-2.52, 5.032, 7.178], [-2.517, 2.519, 7.172], [-2.518, 7.557, 7.179], [2.518, 5.04, 7.175], [-0.0, 6.298, 7.913], [0.001, 8.812, 7.928], [0.003, 1.259, 7.915], [0.0, 3.779, 7.922], [2.519, 6.298, 8.089], [-2.519, 6.295, 8.089], [2.521, 3.783, 8.103], [-2.519, 3.772, 8.105], [1.161, 6.298, 8.91], [-1.167, 6.3, 8.908], [-1.158, 1.257, 8.907], [-1.172, 8.812, 8.923], [1.174, 3.777, 8.917], [-1.175, 3.778, 8.913], [1.174, 8.811, 8.926], [1.164, 1.259, 8.914], [-0.848, 2.512, 9.74], [-0.871, 5.051, 9.732], [0.856, 5.047, 9.736], [0.853, 2.51, 9.749], [-0.852, 7.55, 9.756], [0.849, 7.547, 9.756], [4.196, 5.034, 9.75], [-4.181, 5.039, 9.759], [2.571, 6.286, 11.163], [-2.524, 6.316, 11.247], [-0.023, 3.832, 11.534], [0.019, 8.803, 11.643], [2.25, 3.909, 13.175], [-2.454, 3.484, 13.185], [3.949, 5.366, 13.845], [-1.203, 5.373, 13.848], [1.512, 6.251, 14.588], [-0.151, 2.93, 14.713], [-3.525, 4.827, 15.248], [-1.616, 7.982, 15.3], [-0.754, 5.391, 16.197], [3.95, 5.707, 16.219], [0.916, 1.98, 17.05], [0.567, 7.357, 17.031], [-1.731, 2.937, 17.847], [1.505, 4.757, 17.851], [-1.721, 6.542, 18.568], [0.076, 9.758, 18.566], [1.012, 7.157, 19.38], [0.666, 2.46, 19.362], [2.659, 3.762, 20.195], [-2.707, 4.078, 20.217], [0.055, 4.632, 21.166], [3.179, 6.514, 21.116]]}}], "notes_on_the_results": {"notes": ["at hole barriers under 0.59 eV the Fermi level is inside r²SCAN's own valence band, whose holes may hold the barrier up", "the search could add or remove atoms at the chemical potentials given, as if from a reservoir, and the interface energy includes what that gained; had the two crystals been their only source, with pure elements left over, the same cells would give 2.72 J/m², or less if those elements reacted in turn"]}, "run_times": ["structure search with the learned potential PET-MAD (212 atoms): 1,283 s on 16 vCPUs (AMD EPYC).", "r²SCAN relaxation in our DFT code (212 atoms): 259 s on 16 vCPUs (AMD EPYC).", "r²SCAN single point in our DFT code (212 atoms): 563 s on 16 vCPUs (AMD EPYC)."]}